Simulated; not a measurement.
{"formula": "Bi2O3", "space_group": "P-42_1c", "property": "Bader charges", "method": {"name": "r²SCAN, with Bader's analysis of the density", "program": "our DFT code", "known_error": "In our tests on over 100 crystals, our DFT code's and VASP's mean charges of an element differed by 0.01 e in the median, and by about 0.3 e at most, in perchlorates, where our DFT code's match a calculation with all the electrons."}, "notes": ["Sites are numbered by element in the order of the structure's list, and are given only where an element's atoms differ by 0.05 e or more.", "A Bader charge is not an oxidation state: in a salt it's usually smaller, and in an alloy it also counts how the atoms share the space.", "Our own script averages the atoms' charges, and gives any maximum of the density on a bond between two like atoms of a non-metal or metalloid to those atoms.", "The values leave out spin–orbit coupling.", "The remaining notes are on the crystal's structure and ground state.", "A real form can lie above another if it is made at high pressure or temperature. DFT can also misrank two forms, as r²SCAN puts rutile above anatase, and hcp Co above bcc.", "With spin–orbit coupling a gap in r²SCAN is usually too narrow, so it needn't be nearer the real one than the gap without."], "structure": {"cell": {"a": 7.853, "c": 5.633}, "sites": [["Bi", "8e", 0.0272, 0.2586, 0.2427], ["O", "4d", 0, 0.5, 0.4013], ["O", "8e", 0.1789, 0.2114, 0.5474]], "relaxed_in": "r²SCAN", "starting_structure": "a measured one from the Crystallography Open Database"}, "values": {"mean_charges_e": {"Bi": 1.88, "O": -1.25}, "charges_of_unlike_sites_e": {"O1": -1.21, "O2": -1.27}, "mean_basin_volumes_Å3": {"Bi": 21.2, "O": 14.8}}, "ground_state": {"method": "r²SCAN", "program": "our DFT code", "energy_above_hull_meV_per_atom": 8, "magnetic_order": "none"}, "notes_on_the_results": {"notes": ["The remaining notes are on the crystal's structure and ground state.", "The crystal lies 8 meV per atom above another structure of this formula, a measured one (COD 1526458) in space group P2_1/c.", "Without spin–orbit coupling, a wide gap in r²SCAN of an oxide of Bi is typically within about 10% of the measured edge of absorption."]}, "run_times": {"this_property": ["Our DFT code, r²SCAN single point with Bader charges (20 atoms, 175 k-points): 59 s on 4 vCPUs (Intel Xeon)."]}}